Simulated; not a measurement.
{"formula": "CoTiO3", "space_group": "R-3", "property": "a structure, formation energy and energy above competing phases from up to four learned potentials", "method": {"name": "a look by learned potentials, starting from the crystal as relaxed in r²SCAN+U (U = 2.3 eV on Co and 1.4 eV on Ti)", "program": "UPET 0.3.1; MACE 0.3.16; ASE 3.30", "run_in": "the learned potential PET-OMATPES", "as_run": ["Learned potentials relaxed the crystal again, with its symmetry kept, so the structure and all values here come from their relaxations and not from DFT's. They give no moments and no gap. This is PET-OMATPES's structure."], "in_general": "Up to four learned potentials, and not DFT, relax the crystal, its elements and its likeliest competing phases: PET-MAD 1.6 and PET-OMATPES, which learned r²SCAN, and PET-OMat and MACE-MPA-0, which learned PBE. The first that suits it gives the values. None has dispersion or tells magnetic orders apart. For nine in ten dense, nonmagnetic crystals, volume was within 1% of r²SCAN's, and energy above competing phases within 25 meV per atom. ASE relaxes each structure, and our own scripts compare their energies. A gas is taken as a solid, with a fixed correction to r²SCAN's gas in the potentials that learned that functional."}, "notes": ["potential | learned from | space group | volume (Å³ per atom) | formation energy (eV per atom) | height above the lowest mixture (meV per atom)", "PET-OMATPES learned plain r²SCAN, with no Hubbard U and no fitted references, so its energies aren't on the scale of a ground state in r²SCAN+U.", "Fixed settings of the potentials' relaxations of a crystal and its competing phases, unless a run says otherwise: BFGS moves the atoms and the cell together, in steps of up to 0.15 Å, until the forces are under 0.003 eV/Å or ten energies in a row lie within 0.04 meV per atom. It stops after 300 steps, or fewer in a cell of over 20 atoms, and has then settled only if its energy moved by under 2 meV per atom in the last fifth of those steps."], "structure": {"cell": {"a": 5.08, "c": 13.897}, "sites": [["Co", "6c", 0, 0, 0.1432], ["Ti", "6c", 0, 0, 0.3546], ["O", "18f", 0.0183, 0.3719, 0.9208]], "relaxed_in": "r²SCAN+U (U = 2.3 eV on Co and 1.4 eV on Ti)", "starting_structure": "a measured one from the Crystallography Open Database"}, "values": {"volume_in_a_learned_potential_at_its_own_relaxed_structure_in_Å³_per_atom": 10.17, "formation_energy_in_a_learned_potential_at_its_own_relaxed_structures_in_eV_per_atom": -2.423, "energy_above_competing_phases_in_a_learned_potential_at_its_own_relaxed_structures_in_meV_per_atom": 15}, "notes_on_the_results": {"notes": ["Learned potentials relaxed the crystal again, with its symmetry kept, so the structure and all values here come from their relaxations and not from DFT's. They give no moments and no gap. This is PET-OMATPES's structure.", "Relaxed CoTiO₃: space group R-3, 10 atoms in the primitive cell, 10.17 Å³ per atom, 5.05 g/cm³", "{\"group\": \"R-3\", \"cell\": {\"a\": 5.063, \"c\": 13.746}, \"sites\": [[\"Co\", \"6c\", 0, 0, 0.1438], [\"Ti\", \"6c\", 0, 0, 0.3541], [\"O\", \"18f\", 0.0185, 0.3692, 0.9198]]}", "Neighbours: Co has 6 O (3 at 2.02 and 3 at 2.16 Å) [CoO₆ octahedron, angles 77 to 103°]. Ti has 6 O (3 at 1.88 and 3 at 2.08 Å) [TiO₆ octahedron, uneven bonds, angles 80 to 103°]. O has 2 Ti at 1.88 and 2.08 Å and 2 Co at 2.02 and 2.16 Å. The shortest Co–Ti distance is 2.89 Å, Ti–Ti 2.98 Å and Co–Co 2.99 Å.", "PET-OMATPES | r²SCAN | R-3 | 10.17 | −2.423 | 15", "PET-OMat | PBE | R-3 | 10.55 | not given | not given", "MACE-MPA-0 | PBE | R-3 | 10.65 | not given | not given", "Each potential's energies are on its own scale. It relaxed the elements too, and the listed phases that were likeliest to compete: 11 compounds of other formulas. In PET-OMATPES the energy above these competing phases is 15 meV per atom, which is the height above the mixture.", "PET-MAD is left out, since it learned from calculations without spin. PET-OMat and MACE-MPA-0 learned the oxides and fluorides of Co with a Hubbard U and the metal without, so those energies can't be compared. Given the above, the following numbers count as no result, and can be far off. PET-MAD gave a volume of 9.47 Å³ per atom, a formation energy of −2.381 eV per atom and a height of 89 meV per atom above the lowest mixture. PET-OMat gave a formation energy of −1.873 eV per atom and a height of 51 meV per atom above the lowest mixture. MACE-MPA-0 gave a formation energy of −1.811 eV per atom and a height of 7 meV per atom above the lowest mixture.", "In PET-OMATPES and PET-MAD, the lowest mixture is 60% TiO₂ (from the Materials Project, space group I4_1/amd), 35% Co₃O₄ (from the Materials Project, space group Fd-3m) and 5% elemental Co (space group P6_3/mmc), by atoms. In PET-OMat and MACE-MPA-0, it is 60% TiO₂ (from the Materials Project, space group C2/m), 35% Co₃O₄ (from the Materials Project, space group Fd-3m) and 5% elemental Co (space group P6_3/mmc), by atoms.", "Relaxing the crystal took 11 steps in PET-OMATPES (from PET-OMat's result), 12 steps in PET-OMat and 13 steps in MACE-MPA-0."]}, "run_times": {"this_calculation": ["The learned potentials MACE-MPA-0, PET-MAD, PET-OMat and PET-OMATPES, relaxation in each, 17 runs: from 15 s (2 atoms) to 54 s (48 atoms) on 4 vCPUs (AMD EPYC), summing to 8.8 min."]}}